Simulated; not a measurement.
{"formula": "VFeAs2", "space_group": "Pmn2_1", "property": "Bader charges", "method": {"name": "r²SCAN, with Bader's analysis of the density", "program": "our DFT code", "known_error": "In our tests on over 100 crystals, our DFT code's and VASP's mean charges of an element differed by 0.01 e in the median, and by about 0.3 e at most, in perchlorates, where our DFT code's match a calculation with all the electrons."}, "notes": ["A Bader charge is not an oxidation state: in a salt it's usually smaller, and in an alloy it also counts how the atoms share the space.", "Our own script averages the atoms' charges, and gives any maximum of the density on a bond between two like atoms of a non-metal or metalloid to those atoms.", "Electrons between the atoms, as in an electride, count as an atom's unless the density has a maximum there.", "The remaining notes are on the crystal's structure and ground state.", "r²SCAN puts the magnetic metals Cr, Fe and Co too low in energy beside many of their compounds, so one that has been made can seem unstable, most of all where that element is among its competing phases.", "r²SCAN can give a metal moments that are too large, or that the real one lacks, and can choose the wrong order."], "values": {"mean_charges_e": {"V": 1.14, "Fe": 0.43, "As": -0.78}, "mean_basin_volumes_Å3": {"V": 10.1, "Fe": 11.4, "As": 19.1}}, "structure": {"cell": {"a": 3.379, "b": 5.675, "c": 6.216}, "sites": [["V", "2a", 0, 0.2444, 0], ["Fe", "2a", 0, 0.7505, 0.1101], ["As", "2a", 0, 0.0578, 0.3779], ["As", "2a", 0, 0.5404, 0.7215]], "relaxed_in": "r²SCAN", "starting_structure": "a calculated one from the Open Quantum Materials Database"}, "ground_state": {"method": "r²SCAN", "program": "our DFT code", "energy_above_hull_meV_per_atom": 26, "magnetic_order": "ferromagnetic"}, "run_times": {"this_property": ["Our DFT code, r²SCAN single point with Bader charges (8 atoms, 896 k-points, spin-polarised): 67 s on 16 vCPUs (AMD EPYC)."]}}